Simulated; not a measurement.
{"formula": "Cr5Ge3", "space_group": "I4/mcm", "property": "relaxed structure and ground state", "method": {"name": "SCAN", "program": "VASP 6.6.1", "in_general": "The crystal is relaxed with density functional theory in VASP, a plane-wave PAW code, using SCAN, a meta-GGA functional, with spin. DFT starts from a learned potential's guess (PET-MAD or PET-OMat) where that lies near the starting structure, and from the starting structure too where the guess goes far. A few collinear magnetic orders are tried wherever a moment survives, and the relaxation keeps the starting symmetry unless such an order lowers it. All this is at 0 K, for perfectly ordered crystals, without zero-point energy, spin–orbit coupling, a Hubbard U or long-range dispersion forces. VASP gives the energies, forces and stresses, and our own optimiser moves the atoms and the cell, with the stress corrected for the finite cutoff."}, "caution": "Some of these results are doubtful; see the notes after them.", "structure": {"cell": {"a": 9.635, "c": 4.907}, "sites": [["Cr", "4b", 0, 0.5, 0.25], ["Cr", "16k", 0.0752, 0.2328, 0], ["Ge", "4a", 0, 0, 0.25], ["Ge", "8h", 0.168, 0.668, 0]], "relaxed_in": "SCAN", "starting_structure": "a calculated one from the Materials Project", "before_relaxation": {"space_group": "I4/mcm", "cell": {"a": 9.321, "c": 4.717}, "sites": [["Cr", "4b", 0, 0.5, 0.25], ["Cr", "16k", 0.0782, 0.2351, 0], ["Ge", "4a", 0, 0, 0.25], ["Ge", "8h", 0.1666, 0.6666, 0]]}}, "values": {"volume_Å3_per_atom": 14.24, "density_g_per_cm3": 6.97, "formation_energy_eV_per_atom": -0.01, "band_gap_eV": 0.0, "magnetic_order": "antiferromagnetic", "net_spin_moment_μB_per_formula_unit": 0.0, "largest_atomic_spin_moment_μB": 2.89}, "notes_on_the_results": {"notes": ["Relaxed Cr₅Ge₃: space group I4/mcm, 16 atoms in the primitive cell, 14.24 Å³ per atom, 6.97 g/cm³", "Neighbours: Cr1 has 10 Cr (2 at 2.45 and 8 at 2.94 Å) and 4 Ge at 2.60 Å. Cr2 has 6 Ge at 2.53 to 2.78 Å and 5 Cr (1 at 2.62, 2 at 2.85 and 2 at 2.94 Å). Ge1 has 2 Ge at 2.45 Å and 8 Cr at 2.66 Å. Ge2 has 10 Cr at 2.53 to 2.78 Å.", "Formation energy: −0.010 eV per atom, from antiferromagnetic bcc Cr (space group Im-3m) and Ge (space group Fd-3m).", "Magnetism: antiferromagnetic, with no net moment. Spins are opposed in all of the Cr1–Cr1 pairs at 2.45 Å and in all of the Cr2–Cr2 pairs at 2.62 Å. The moments within atomic spheres, whose radii are about 0.4 of each atom's shortest bond and so grow with it, are Cr1 ±2.80, Cr2 ±2.89 μB.", "This is the lowest state found from 76 collinear starts (14 more did not converge). On one structure close to the final one, rougher runs with fewer k-points give the states these energies in meV per Cr, by the share of pairs that are opposed: this order (all of Cr1–Cr1 at 2.45 Å, all of Cr2–Cr2 at 2.62 Å, all at 2.85 Å and half of Cr1–Cr2 at 2.94 Å), −211; none of Cr1–Cr1 at 2.45 Å, all of Cr2–Cr2 at 2.62 Å, all at 2.85 Å and half of Cr1–Cr2 at 2.94 Å, −139; all of Cr1–Cr1 at 2.45 Å, all of Cr2–Cr2 at 2.62 Å, none at 2.85 Å and half of Cr1–Cr2 at 2.94 Å, −99; none of Cr1–Cr1 at 2.45 Å, none of Cr2–Cr2 at 2.62 Å, none at 2.85 Å and all of Cr1–Cr2 at 2.94 Å, 0. With each relaxed and with the full k-points, this state lies 217 meV per Cr below parallel spins. The list leaves out further states, from −45 up.", "This order shifts atoms by up to 0.08 Å, which is averaged out in the structure above.", "In the relaxed state with parallel spins, an ion's moment is under half of its size here, so that difference isn't a coupling of the spins, and isn't counted as one.", "Band gap (SCAN): none, so it is a metal. The density of states at the Fermi level, averaged over about 0.1 eV, is 0.58 per eV per atom."]}, "run_times": {"this_calculation": ["VASP, SCAN single point, 3 runs (16 atoms, light settings): from 15 min (160 k-points) to 2.8 h (24 k-points, spin-polarised) on 4 vCPUs, summing to 3.4 h.", "VASP, SCAN single point, 80 runs (spin-polarised): from 8.6 min to 5.7 h (both of those: 16 atoms, 160 k-points, light settings) on 16 vCPUs, summing to 189 h.", "VASP, SCAN single point (32 atoms, 96 k-points, spin-polarised, light settings): 2.5 h on 32 vCPUs (AMD EPYC).", "The learned potential PET-OMat, finite-difference Hessian to precondition DFT's relaxation, 12 runs (16 atoms): 7 to 13 s each on 4 vCPUs, summing to 2.1 min.", "VASP, SCAN relaxation, 6 runs (16 atoms, spin-polarised): from 35 min (160 k-points, 3 steps) to 6.0 h (81 k-points, 7 steps) on 16 vCPUs, summing to 14 h.", "VASP, SCAN relaxation, 6 runs (16 atoms, spin-polarised): from 50 min (144 k-points, 4 steps) to 2.8 h (160 k-points, 7 steps) on 32 vCPUs (AMD EPYC), summing to 8.5 h.", "VASP, SCAN single point, unfinished (32 atoms, 96 k-points, spin-polarised, light settings): 10 h on 32 vCPUs (AMD EPYC).", "VASP, SCAN single point, unfinished, 10 runs (spin-polarised, light settings): from 6.0 h (16 atoms, 160 k-points) to 6.0 h (32 atoms, 80 k-points) on 16 vCPUs (AMD EPYC), summing to 60 h.", "VASP, SCAN single point, with its SCF unconverged, 13 runs (16 atoms, 160 k-points, spin-polarised, light settings): 2.8 to 6.0 h each on 16 vCPUs, summing to 63 h.", "VASP, check of an input that wasn't run, unfinished, 9 runs: 2 s each on 16 vCPUs, summing to 18 s.", "VASP, SCAN single point with band energies (16 atoms, 192 k-points, bands at 101 k-points, spin-polarised): 59 min on 16 vCPUs (AMD EPYC).", "Together these used 5922 vCPU-hours."]}}